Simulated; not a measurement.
{"formula": "KCo(CO3)(PO4)", "space_group": "P-1", "property": "orbital make-up of the electronic states", "method": {"name": "r²SCAN+U (U = 2.3 eV on Co), with Löwdin's projections of the states", "program": "our DFT code", "known_error": "In our tests on eleven compounds of Cr to Ni, VASP's U, which acts on other orbitals than our DFT code's, gave the d states 1 to 9 points more of the valence edge, in one made the lowest empty state another band's, and moved the d states' centre up by up to 0.4 eV and the anion's p down by up to 0.6 in the five where those were compared, while another choice of orbitals often changes a share by 10 to 60% of itself."}, "notes": ["Our DFT code projects the states on free atoms' orbitals, made orthogonal by Löwdin's method, and our own script averages over energy, so counts and shares are approximate.", "A shell's centre is the mean energy of the middle 80% of its filled states, over all its element's atoms, and its marks are the means around their 10% and 90% points. Its count includes its share of the bonds, so a formally empty shell has one too.", "What a shell has below the lowest energy that is counted, as in the 2s bands of N, O and F, is left out, so its count can be short.", "Energies are from the valence-band top, and states are counted down to −12 eV, or −17 for K 3p. A shell may have gaps between its marks, so its centre is a mean and needn't be a level. Weight in a distant band can pull a mark far out, and the centre too.", "The U lowers the filled states of the shell that it acts on and raises the empty ones, so these figures depend on its size.", "The shares of the highest filled and the lowest empty state are means over any states that are degenerate with them. Those within 0.3 eV can differ, since a flatter band nearby can outweigh that state.", "The rest of the states lies in shells that aren't named, such as most elements' outer s, or in no orbital, as between the atoms. Most metals' empty p shells aren't projected on, so their neighbours' counts and shares take in part of that weight.", "The remaining notes are on the crystal's structure and ground state.", "In our tests on oxides, the gap in r²SCAN with a U missed measured ones by 0.5 eV on average, and was about as often too wide as too narrow.", "r²SCAN+U can choose the wrong magnetic order, or give one to a crystal that really has none.", "With a U, an order of the d orbitals can distort a crystal far more than it really does."], "caution": "The crystal's structure or ground state is in some doubt; see the notes after the results.", "values": {"filled_shells": {"K 3p": {"electrons_per_atom": 6.0, "centre_eV": -10.85, "lower_mark_eV": -10.9, "upper_mark_eV": -10.8}, "Co 3d": {"electrons_per_atom": 6.9, "centre_eV": -3.44, "lower_mark_eV": -6.2, "upper_mark_eV": -0.9}, "C 2p": {"electrons_per_atom": 1.4, "centre_eV": -5.5, "lower_mark_eV": -6.5, "upper_mark_eV": -3.4}, "P 3p": {"electrons_per_atom": 1.0, "centre_eV": -5.1, "lower_mark_eV": -6.5, "upper_mark_eV": -2.2}, "O 2p": {"electrons_per_atom": 4.8, "centre_eV": -2.93, "lower_mark_eV": -6.7, "upper_mark_eV": -0.5}}, "shares_within_0.3_eV_of_the_valence_band_top_percent": {"O 2p": 89, "Co 3d": 9, "the rest": 1}, "shares_within_0.3_eV_of_the_conduction_band_bottom_percent": {"Co 3d": 49, "O 2p": 42, "P 3p": 2, "the rest": 7}, "shares_of_the_highest_filled_state_percent": {"O 2p": 85, "Co 3d": 13, "the rest": 1}, "shares_of_the_lowest_empty_state_percent": {"Co 3d": 52, "O 2p": 37, "P 3p": 3, "the rest": 8}, "other_spins_edge_below_the_valence_band_top_eV": 0.1, "other_spins_edge_above_the_conduction_band_bottom_eV": 0.45, "top_and_bottom_have_opposite_spins": true}, "structure": {"cell": {"a": 4.833, "b": 5.934, "c": 9.511, "alpha": 86.27, "beta": 80.69, "gamma": 86.59}, "sites": [["K", "2i", 0.1108, 0.2762, 0.3238], ["Co", "2i", 0.2695, 0.256, 0.8464], ["C", "2i", 0.4651, 0.2388, 0.6073], ["P", "2i", 0.3057, 0.7425, 0.9398], ["O", "2i", 0.1051, 0.6754, 0.0743], ["O", "2i", 0.1986, 0.2835, 0.654], ["O", "2i", 0.1996, 0.9498, 0.8537], ["O", "2i", 0.3362, 0.5605, 0.8258], ["O", "2i", 0.3997, 0.226, 0.0261], ["O", "2i", 0.4027, 0.805, 0.2824], ["O", "2i", 0.4245, 0.7617, 0.5177]], "relaxed_in": "r²SCAN+U (U = 2.3 eV on Co)", "starting_structure": "a calculated one from the Materials Project"}, "ground_state": {"method": "r²SCAN+U", "program": "our DFT code", "energy_above_hull_meV_per_atom": 55, "magnetic_order": "ferromagnetic", "kind_of_order_is_decided_in_this_method": false}, "notes_on_the_results": {"notes": ["The highest energy at which K 3p holds most of the states is −10.78 eV, and the next band begins 1.95 eV above that.", "The remaining notes are on the crystal's structure and ground state.", "The crystal's relaxation began in space group P2_1 with 22 atoms in the primitive cell, and didn't keep that symmetry.", "The magnetic order is undecided, since the lowest states are too close to rank with confidence.", "The gap depends on the order: in r²SCAN+U and on the same k-points, another state, with opposed spins and no net moment, has a gap that is 0.36 eV wider.", "The electrons with a U may settle in several states, and this is the lowest that a search found in this cell."]}, "run_times": {"this_property": ["Our DFT code, r²SCAN+U single point with density of states (44 atoms, 54 k-points, 360-point k-mesh for the density of states, spin-polarised): 12 min on 16 vCPUs (Intel Xeon)."]}}